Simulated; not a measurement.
{"formula": "CaAgCrCl6", "space_group": "P-31c", "property": "relaxed structure and formation energy", "method": {"name": "r²SCAN+U (U = 1 eV on Cr)", "program": "dft", "known_error": "On oxides and halides with a U in our tests, it missed measured formation enthalpies by 0.03 eV per atom and volumes by 1% on average. Its competing phases and elements may have used any of our builds. Put on one zero, their energies agreed within 0.13 meV per atom in nine of ten, but about one magnetic run in fifty ended in another state."}, "notes": ["A learned potential took the relaxation's first steps, and DFT finished it. No distortion of lower symmetry was looked for, except any that an order of spins or orbitals brings, so the crystal may be unstable against one.", "The hull is built from a list of measured and predicted phases of these elements, in the same method. Most of those were relaxed by a learned potential and then loosely by DFT, which in a few left the potential's cell as it was.", "The energies of the metals with a U, and of O₂, F₂ and Cl₂, each have a shift that is fitted to measured formation enthalpies.", "The formation energy is relative to fcc Ag, fcc Ca, Cr's fitted energy and Cl₂'s fitted energy.", "Our list of phases has no other structure of this formula, so none was compared.", "In our tests on five chlorides and bromides, the gap in r²SCAN with a U was up to 1.5 eV too narrow.", "r²SCAN+U can choose the wrong magnetic order, or give one to a crystal that really has none."], "structure": {"cell": {"a": 6.568, "c": 11.603}, "sites": [["Ag", "2b", 0, 0, 0], ["Ca", "2c", "1/3", "2/3", 0.25], ["Cr", "2d", "2/3", "1/3", 0.25], ["Cl", "12i", 0.0405, 0.3717, 0.6307]], "relaxed_in": "r²SCAN+U (U = 1 eV on Cr)", "before_relaxation": {"source": "a calculated one from the Alexandria database", "space_group": "P-31c", "cell": {"a": 6.609, "c": 11.756}, "sites": [["Ag", "2b", 0, 0, 0], ["Ca", "2c", "1/3", "2/3", 0.25], ["Cr", "2d", "2/3", "1/3", 0.25], ["Cl", "12i", 0.0418, 0.3743, 0.6318]]}}, "values": {"formation_energy_eV_per_atom": -1.653, "energy_above_hull_meV_per_atom": 26, "band_gap_eV": 2.07, "gap_is_direct": true, "least_direct_gap_eV": 2.07, "density_g_per_cm3": 3.16, "volume_Å3_per_atom": 24.09, "magnetic_order": "ferromagnetic", "kind_of_order_is_decided_in_this_method": true, "net_moment_μB_per_formula_unit": 3.0, "dimensions_of_bonding": 3, "is_polar": false, "nearest_neighbours_Å": {"Cr–Cl": 2.38, "Ca–Cl": 2.72, "Ag–Cl": 2.77}, "neighbours": {"Ag": "6 Cl at 2.77 Å [AgCl₆ octahedron]", "Ca": "6 Cl at 2.72 Å [CaCl₆ octahedron, angles 77 to 96°]", "Cr": "6 Cl at 2.38 Å [CrCl₆ octahedron]", "Cl": "1 Cr at 2.38 Å, 1 Ca at 2.72 Å and 1 Ag at 2.77 Å"}, "shortest_distances_of_other_pairs_Å": {"Ca–Cr": 3.79}, "lowest_mixture_of_other_formulas": [{"formula": "CrCl3", "space_group": "R-3", "share_of_atoms": 0.444, "formation_energy_eV_per_atom": -1.42, "structure_is_from": "the Materials Project"}, {"formula": "CaCl2", "space_group": "Pbcn", "share_of_atoms": 0.333, "formation_energy_eV_per_atom": -2.724, "structure_is_from": "the Materials Project"}, {"formula": "AgCl", "space_group": "Fm-3m", "share_of_atoms": 0.222, "formation_energy_eV_per_atom": -0.63, "structure_is_from": "the Materials Project"}], "energy_above_that_mixture_meV_per_atom": 26}, "notes_on_the_results": {"notes": ["Through its 6 Cl, Ag shares corners with 6 Ca and 6 Cr. Through its 6 Cl, Ca shares edges with 3 Cr, and corners with 6 Ag. Through its 6 Cl, Cr shares edges with 3 Ca, and corners with 6 Ag.", "Occupations of the d shells' natural orbitals, out of 1 for each spin, with U = 1 eV on Cr: Cr, majority 0.98 × 3, 0.38 × 2 and minority 0.25 × 2, 0.08 × 3.", "The band gap is direct, at a point near k = (0.65, −0.3, 0.36). Both edges of the gap belong to the majority spin. Here k is in the reciprocal axes of the conventional cell."]}, "run_times": {"relaxation_and_ground_state": ["The learned potential PET-OMat, first guess at the structure, which DFT may not use (18 atoms): 11 s on 4 vCPUs (AMD EPYC).", "r²SCAN+U single point, 4 runs (18 atoms, 32 k-points): from 12 s (light settings) to 23 s (spin-polarised, light settings) on 4 vCPUs (Intel Xeon), summing to 75 s.", "r²SCAN+U single point, 6 runs (spin-polarised): from 11 s (36 atoms, 16 k-points, light settings) to 1.7 min (36 atoms, 72 k-points) on 16 vCPUs, summing to 3.9 min.", "r²SCAN+U relaxation (18 atoms, 32 k-points, spin-polarised, 5 steps): 17 s on 16 vCPUs (Intel Xeon).", "r²SCAN+U single point with band energies, 4 runs (18 atoms, 144 k-points, spin-polarised): from 19 s (bands at 18 k-points) to 67 s (bands at 90 k-points) on 16 vCPUs, summing to 2.4 min.", "Together these used 1.8 vCPU-hours."]}}